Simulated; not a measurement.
{"formula": "KTlFeBr5", "space_group": "C2/c", "property": "relaxed structure and formation energy", "method": {"name": "r²SCAN+U+rVV10 (U = 2.5 eV on Fe)", "program": "our DFT code", "known_error": "On oxides and halides with a U in our tests, it missed measured formation enthalpies by 0.03 eV per atom and volumes by 2% on average. Its competing phases and elements may have used any of our builds. Put on one zero, their energies agreed within 0.13 meV per atom in nine of ten, but about one magnetic run in fifty ended in another state."}, "notes": ["A learned potential took the relaxation's first steps, and DFT finished it. No distortion of lower symmetry was looked for, except any that an order of spins or orbitals brings, so the crystal may be unstable against one.", "The values with spin–orbit coupling rest on a further run, with no atom moved and the spins started along c. All the others leave it out. In our tests on six compounds, our DFT code and VASP differed by 0.01 eV per atom on average in the coupling's effect on the formation energy.", "The hull is built from a list of measured and predicted phases of these elements, in the same method. Most of those were relaxed by a learned potential and then loosely by DFT, which in a few left the potential's cell as it was.", "The energies of the metals with a U, and of O₂, F₂ and Cl₂, each have a shift that is fitted to measured formation enthalpies.", "A label such as Br1 counts that element's sites, in the structure's order.", "The formation energy is relative to bcc K, hcp Tl, Fe's fitted energy and solid Br₂.", "Our list of phases has no other structure of this formula, so none was compared.", "In our tests on five chlorides and bromides, the gap in r²SCAN with a U was up to 1.5 eV too narrow.", "r²SCAN+U+rVV10 can choose the wrong magnetic order, or give one to a crystal that really has none."], "caution": "Some of these results are doubtful; see the notes after them.", "values": {"formation_energy_eV_per_atom": -1.021, "energy_above_hull_meV_per_atom": 77, "band_gap_eV": 1.79, "gap_is_direct": false, "least_direct_gap_eV": 1.82, "density_g_per_cm3": 4.25, "volume_Å3_per_atom": 34.13, "magnetic_order": "antiferromagnetic", "kind_of_order_is_decided_in_this_method": true, "net_moment_μB_per_formula_unit": 0.0, "formation_energy_with_spin_orbit_eV_per_atom": -0.997, "band_gap_with_spin_orbit_eV": 1.73, "dimensions_of_bonding": 3, "is_polar": false, "nearest_neighbours_Å": {"Fe–Br": 2.33, "Tl–Br": 2.98, "K–Br": 3.2}, "neighbours": {"K": "6 Br (2 at 3.20, 2 at 3.25 and 2 at 3.45 Å)", "Tl": "3 Br (1 at 2.98 and 2 at 3.42 Å) [TlBr₃, flat, with angles of 72 and 144°; 2 more Br at 3.67 Å]", "Fe": "4 Br (2 at 2.33 and 2 at 2.38 Å) [FeBr₄ tetrahedron, angles 102 to 112°]", "Br1": "1 Tl at 2.98 Å and 2 K at 3.20 Å", "Br2": "1 Fe at 2.38 Å and 2 K at 3.25 and 3.45 Å", "Br3": "1 Fe at 2.33 Å and 1 Tl at 3.42 Å (Fe–Br–Tl 108°)"}, "lowest_mixture_of_other_formulas": [{"formula": "KTlBr4", "space_group": "Pnna", "share_of_atoms": 0.375, "formation_energy_eV_per_atom": -1.072, "structure_is_from": "the Materials Project"}, {"formula": "KFeBr3", "space_group": "Pnma", "share_of_atoms": 0.312, "formation_energy_eV_per_atom": -1.32, "structure_is_from": "the Materials Project"}, {"formula": "TlFeBr3", "space_group": "Pnma", "share_of_atoms": 0.312, "formation_energy_eV_per_atom": -0.907, "structure_is_from": "the Materials Project"}], "energy_above_that_mixture_meV_per_atom": 77}, "structure": {"cell": {"a": 10.772, "b": 15.262, "c": 7.845, "beta": 122.14}, "sites": [["K", "4c", 0.25, 0.25, 0], ["Tl", "4e", 0, 0.0888, 0.25], ["Fe", "4e", 0, 0.395, 0.25], ["Br", "4e", 0, 0.8933, 0.25], ["Br", "8f", 0.0717, 0.2967, 0.5222], ["Br", "8f", 0.1979, 0.4804, 0.3083]], "relaxed_in": "r²SCAN+U+rVV10 (U = 2.5 eV on Fe)", "before_relaxation": {"source": "a calculated one from the Alexandria database", "space_group": "C2/c", "cell": {"a": 11.893, "b": 15.661, "c": 8.15, "beta": 123.94}, "sites": [["K", "4c", 0.25, 0.25, 0], ["Tl", "4e", 0, 0.0856, 0.25], ["Fe", "4e", 0, 0.3883, 0.25], ["Br", "4e", 0, 0.8942, 0.25], ["Br", "8f", 0.0387, 0.2952, 0.5075], ["Br", "8f", 0.1908, 0.4722, 0.3529]]}}, "notes_on_the_results": {"notes": ["The crystal's relaxation moved far from the starting structure.", "Through its 3 Br, Tl shares corners with 2 Fe. Through its 4 Br, Fe shares corners with 2 Tl. That count leaves out K.", "Occupations of the d shells' natural orbitals, out of 1 for each spin, with U = 2.5 eV on Fe: Fe, majority 1.00 × 5 and minority 0.28, 0.27, 0.25, 0.13, 0.12.", "The band gap is indirect, from the zone-boundary point k = (0, 0, 0.5) to a point near k = (0.59, 0, −0.6). The least direct gap lies at the zone-boundary point k = (0, 0, 0.5). Here k is in the reciprocal axes of the conventional cell."]}, "run_times": {"relaxation_and_ground_state": ["The learned potential PET-OMat, first guess at the structure, which DFT may not use (16 atoms): 13 s on 4 vCPUs (Intel Xeon).", "Our DFT code, r²SCAN+U+rVV10 single point, 21 runs (spin-polarised): from 6 s (16 atoms, 24 k-points, light settings) to 43 s (32 atoms, 12 k-points, light settings) on 16 vCPUs (Intel Xeon), summing to 6.4 min.", "Our DFT code, r²SCAN+U+rVV10 relaxation, 4 runs (16 atoms, spin-polarised): from 15 s (3×3×3 k-mesh, 2 steps) to 76 s (80 k-points, 2 steps) on 16 vCPUs (Intel Xeon), summing to 2.3 min.", "Our DFT code, r²SCAN+U+rVV10 single point (16 atoms, 3×3×3 k-mesh, light settings): 58 s on 4 vCPUs (Intel Xeon).", "Our DFT code, r²SCAN+U+rVV10 single point with band energies, 4 runs (16 atoms, spin-polarised): from 18 s (16 k-points, bands at 10 k-points) to 82 s (80 k-points, bands at 54 k-points) on 16 vCPUs, summing to 3.0 min.", "Our DFT code, r²SCAN+U+rVV10+SOC single point with band energies (16 atoms, 16 k-points, bands at 10 k-points): 44 s on 16 vCPUs (Intel Xeon).", "Together these used 3.4 vCPU-hours."]}}